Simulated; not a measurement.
{"material": "amorphous Sb₄₄Ge₂₁Se₂₄Te₁₁", "family": "selector and phase-change alloys", "design": {"base": "Sb", "second": "Te", "second_percent": 11, "third": "Ge", "third_percent": 21, "fourth": "Se", "fourth_percent": 24}, "nominal_atomic_percent": {"Ge": 21.0, "Sb": 44.0, "Se": 24.0, "Te": 11.0}, "method": "One cell of this glass, which learned potentials quenched from the melt and DFT then relaxed. One cell's values scatter about the glass's. The melts were cooled under a load, which was chosen to bring six trial glasses near their measured densities. So fast a quench leaves more disorder than a real glass has, and the composition may really crystallise or unmix. VASP then calculated the cells in r²SCAN+rVV10 at one k-point, without spin. A cell counts as relaxed if no force is over 0.15 eV/Å. A learned potential proposes how the ions follow a strain or a field, and directions in which it slides are pinned. That can leave one cell's modulus a fifth too high. The moduli are Voigt's averages, an upper bound. Neighbours are counted within 0.4 Å of the sum of their covalent radii but not across four-membered rings, and their means are over the atoms. The mean bond length averages each kind of bond's median. The formation energy is from the elements' crystals and molecules, whose runs had their own cutoff and k-meshes, with no correction. The electrons' responses are plain r²SCAN's. The spectrum is of independent electrons on a finer mesh, with the empty bands raised by HSE06's shift. Tauc's line is fitted where α is 100,000 to 400,000 per cm. The index is at 1550 nm, from that spectrum alone. The index leaves out the defects' absorption, below the Tauc gap or under 0.25 eV in r²SCAN. A nearly gapless cell's index can be a fifth from the others'.", "check_against_measurements": {"summary": "Against measurements on chalcogenide films and glasses, this method's mean error, and its root-mean-square error in a change, were: density 3% low and 4% (32 cases, and 1 with no value); Young's modulus 14% low and 20% (32 cases); index 7% high and 11% (18 cases); dielectric constant κ 4% high and 24% (8 cases, and 2 with no value); Tauc gap 22% low and 29% (27 cases). Over amorphous materials of all sorts, they were 1% high and 2% for 50 bond lengths, and 1% high and 13% for 53 coordination numbers. Between like materials the Tauc gap did no better than predicting no change. There were too few cases to judge dielectric constant κ. No formation energy or thermal conductivity was compared.", "properties": {"density": {"bar": "met", "least_change_taken_as_resolved": "10%"}, "Young's modulus": {"bar": "missed, with an error in a change of 20%, against a bar of 13% and 44% for predicting no change", "least_change_taken_as_resolved": "22%"}, "refractive index": {"bar": "missed, with an error in a change of 11%, against a bar of 3.5% and 22% for predicting no change", "least_change_taken_as_resolved": "13%"}, "mean bond length": {"bar": "missed, with an error in a change of 2.7% among films, against a bar of 2% and 22% for predicting no change", "least_change_taken_as_resolved": "4%"}, "mean coordination number": {"bar": "missed, with an error in a change of 13% (15% among films), against a bar of 10% and 69% for predicting no change", "least_change_taken_as_resolved": "17%"}}, "failed": {"Tauc gap, between like materials": "an error in a change of 29%, against a bar of 9% and 24% for predicting no change"}}, "atoms_in_the_cell": {"Ge": 21, "Sb": 44, "Se": 24, "Te": 11}, "density_g_per_cm3": 5.67, "youngs_modulus_gpa": 32.034, "mean_coordination": 3.0, "mean_bond_length_angstrom": 2.714, "formation_energy_ev_per_atom": -0.006, "bulk_modulus_gpa": 22.362, "shear_modulus_gpa": 12.7, "failures": [], "structure_from_the_learned_potential": {"cubic_cell_side_angstrom": 14.303, "positions_angstrom": {"Ge": [[5.564, 12.307, 10.561], [11.219, 7.142, 0.42], [2.307, 6.287, 9.801], [12.106, 0.855, 1.188], [11.441, 0.51, 12.027], [7.915, 1.174, 12.389], [5.978, 10.887, 1.642], [7.724, 11.221, 3.398], [12.656, 8.273, 9.353], [2.088, 6.211, 6.234], [12.179, 11.657, 9.908], [11.44, 0.394, 8.127], [12.524, 0.213, 3.502], [10.573, 4.375, 7.249], [1.107, 10.425, 12.213], [6.514, 9.466, 12.449], [3.284, 11.123, 13.34], [1.828, 10.491, 9.824], [3.992, 4.72, 8.878], [10.941, 2.864, 12.598], [2.878, 8.474, 8.693]], "Sb": [[4.21, 1.812, 11.383], [14.292, 2.53, 8.523], [0.447, 11.903, 5.753], [0.777, 13.758, 3.674], [11.305, 9.005, 6.823], [0.193, 9.797, 3.778], [6.812, 1.319, 3.09], [5.943, 6.056, 12.241], [3.397, 11.678, 6.353], [6.111, 8.43, 0.552], [2.624, 6.974, 12.428], [8.681, 10.133, 9.048], [3.476, 10.641, 2.61], [10.424, 11.077, 2.756], [6.108, 12.916, 14.163], [12.556, 4.879, 11.846], [1.582, 13.108, 0.954], [6.64, 13.31, 4.904], [0.261, 1.37, 0.357], [4.797, 5.883, 6.617], [14.2, 0.317, 11.614], [0.77, 3.264, 2.62], [12.957, 1.862, 5.593], [11.043, 13.147, 14.086], [3.168, 8.208, 0.998], [8.04, 4.765, 13.759], [4.22, 9.181, 5.046], [8.664, 7.278, 3.4], [7.541, 2.412, 8.103], [9.208, 8.778, 1.027], [3.103, 2.221, 8.673], [8.223, 4.239, 5.936], [13.864, 7.702, 0.744], [2.837, 13.546, 11.924], [3.365, 3.783, 1.483], [5.188, 1.176, 6.955], [10.209, 2.794, 0.914], [11.755, 8.794, 4.011], [13.835, 4.809, 0.182], [1.528, 1.851, 5.032], [14.252, 8.024, 12.23], [3.799, 6.223, 3.008], [9.307, 2.099, 4.357], [8.824, 7.676, 7.283]], "Se": [[5.979, 4.403, 10.186], [4.346, 9.82, 11.425], [7.157, 9.176, 4.666], [7.519, 7.787, 11.121], [1.232, 6.0, 4.051], [10.147, 13.958, 10.227], [11.172, 12.97, 4.635], [13.931, 14.163, 8.99], [2.808, 12.679, 9.41], [10.298, 11.336, 7.333], [11.042, 9.546, 10.694], [8.906, 3.355, 11.433], [2.196, 4.534, 13.439], [10.271, 6.118, 8.868], [10.607, 6.538, 12.528], [13.488, 11.899, 12.214], [11.41, 5.029, 1.725], [11.468, 2.81, 8.942], [6.327, 0.605, 10.453], [4.059, 13.115, 4.278], [0.547, 2.944, 11.016], [1.742, 8.573, 6.503], [14.053, 10.344, 8.584], [5.148, 8.155, 7.975]], "Te": [[8.53, 13.787, 1.222], [12.467, 4.648, 5.419], [8.968, 0.399, 6.622], [6.408, 11.701, 8.06], [0.328, 5.632, 8.167], [4.935, 2.896, 4.727], [13.559, 11.085, 1.477], [6.195, 2.63, 13.969], [6.873, 5.354, 2.31], [7.991, 11.557, 12.059], [3.998, 0.375, 1.088]]}}, "structure_relaxed_by_dft": {"cubic_cell_side_angstrom": 14.393, "positions_angstrom": {"Ge": [[5.708, 12.351, 10.617], [11.392, 7.225, 0.501], [2.232, 6.319, 9.79], [12.214, 0.87, 1.16], [11.442, 0.49, 12.044], [8.033, 1.188, 12.399], [5.969, 10.984, 1.61], [7.707, 11.28, 3.376], [12.841, 8.334, 9.569], [2.034, 6.256, 6.224], [12.248, 11.759, 10.045], [11.436, 0.339, 8.144], [12.574, 0.199, 3.491], [10.596, 4.416, 7.305], [1.244, 10.535, 12.31], [6.672, 9.496, 12.551], [3.438, 11.323, 13.353], [1.859, 10.568, 9.894], [3.963, 4.756, 8.954], [11.05, 2.891, 12.66], [2.843, 8.524, 8.717]], "Sb": [[4.299, 1.792, 11.459], [14.305, 2.486, 8.542], [0.47, 11.953, 5.817], [0.76, 13.824, 3.724], [11.472, 9.01, 6.934], [0.058, 9.871, 3.815], [6.856, 1.303, 3.288], [6.016, 6.131, 12.269], [3.415, 11.558, 6.396], [6.23, 8.493, 0.585], [2.766, 7.028, 12.355], [8.795, 10.11, 9.175], [3.464, 10.629, 2.638], [10.377, 11.149, 2.67], [6.146, 13.061, 14.24], [12.582, 4.988, 11.879], [1.696, 13.224, 1.006], [6.704, 13.276, 5.009], [0.325, 1.325, 0.306], [4.758, 5.91, 6.677], [14.24, 0.315, 11.696], [0.73, 3.281, 2.499], [12.978, 1.954, 5.513], [11.026, 13.287, 14.183], [3.084, 8.268, 0.906], [8.111, 4.785, 13.773], [4.356, 9.153, 4.984], [8.608, 7.246, 3.476], [7.506, 2.534, 8.202], [9.205, 8.733, 1.093], [3.089, 2.243, 8.783], [8.254, 4.228, 5.947], [14.214, 7.807, 0.785], [2.82, 13.676, 11.992], [3.353, 3.853, 1.263], [5.166, 1.179, 7.119], [10.366, 2.888, 0.891], [11.705, 8.938, 4.089], [14.0, 4.883, 0.021], [1.518, 1.925, 4.93], [0.075, 8.135, 12.327], [3.632, 6.241, 2.89], [9.39, 1.966, 4.604], [8.946, 7.735, 7.381]], "Se": [[5.999, 4.498, 10.222], [4.49, 9.918, 11.556], [7.208, 9.276, 4.771], [7.612, 7.85, 11.11], [1.113, 5.983, 4.06], [10.048, 14.132, 10.238], [11.159, 13.099, 4.615], [14.046, 14.254, 9.067], [2.898, 12.733, 9.513], [10.467, 11.334, 7.488], [11.196, 9.616, 10.836], [8.981, 3.457, 11.516], [2.274, 4.561, 13.302], [10.278, 6.119, 8.971], [10.65, 6.633, 12.715], [13.667, 11.955, 12.322], [11.729, 5.031, 1.7], [11.503, 2.803, 8.939], [6.394, 0.599, 10.474], [4.113, 13.122, 4.427], [0.389, 3.009, 11.023], [1.724, 8.623, 6.537], [14.12, 10.489, 8.718], [5.123, 8.149, 8.074]], "Te": [[8.576, 13.967, 1.249], [12.459, 4.765, 5.429], [8.88, 0.367, 6.904], [6.577, 11.692, 8.122], [0.265, 5.637, 8.128], [4.897, 2.84, 4.85], [13.639, 11.061, 1.401], [6.29, 2.627, 14.022], [6.764, 5.422, 2.381], [8.08, 11.623, 12.185], [4.08, 0.422, 1.216]]}}, "run_times": ["melt and quench on a learned NEP in LAMMPS, and an anneal on PET-MAD-S 1.6, 6 runs (100 atoms): 951 to 1,009 s each on 4 vCPUs (AMD EPYC).", "r²SCAN+rVV10 relaxation in VASP, 6 runs (100 atoms): 449 to 1,929 s each on 16 vCPUs (AMD EPYC, Intel Xeon).", "a step, with no result, 4 runs: 78 to 106 s each on 16 vCPUs (AMD EPYC, Intel Xeon).", "r²SCAN+rVV10 elastic constants in VASP, 6 runs (100 atoms): 639 to 1,339 s each on 16 vCPUs (AMD EPYC, Intel Xeon).", "HSE06 levels in VASP, 4 runs (100 atoms): 129 to 191 s each on 16 vCPUs (AMD EPYC, Intel Xeon).", "r²SCAN optical spectrum in VASP, 4 runs (100 atoms): 451 to 670 s each on 16 vCPUs (AMD EPYC, Intel Xeon)."]}